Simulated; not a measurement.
{"title": "On ScF₃(100) at its fivefold site, one Sc atom takes 1 CF₃COO in exchange for the surface's halide", "sort": "ligand exchange", "process": "A model of a step in thermal atomic layer etching. Materials and reagents are varied systematically, so this pair needn't be a known or workable etch.", "surface": "ScF₃(100) at its fivefold site. The reacting atom is one of the top Sc atoms, chosen for its low coordination. It starts with 5 F as neighbours, of which no F is terminal.", "notation": "Each energy is that of its equation's right side less the left, so it's negative where energy is released. What isn't in square brackets is a gas.", "series": [{"series": "On fluorides and fluorinated surfaces, a metal atom takes 1 CF₃COO in exchange for the surface's halide", "what_changes": "the surface", "here": "ScF₃(100) at its fivefold site"}, {"series": "On ScF₃(100) at its fivefold site, one Sc atom takes 1 of an anionic ligand in exchange for the surface's halide", "what_changes": "the ligand", "here": "CF₃COO"}, {"series": "On ScF₃(100) at its fivefold site, one Sc atom takes one CF₃COO after another", "what_changes": "their number", "here": 1}], "method": {"slab": "The slab was cut from the crystal, at r²SCAN+rVV10's lattice, as a stoichiometric and nonpolar one whose ending the learned potential PET-MAD chose. Both its sides were relaxed in r²SCAN+rVV10 before its lowest atoms were held. For this record DFT relaxed all but the 35 held atoms of the slab's 120 (Sc₃₀F₉₀), in a periodic cell of 12.72 by 12.72 Å at 90° (1.62 nm²) that is 32.5 Å high.", "dft": "Plane-wave PAW DFT in our DFT code, with a cutoff of 570 eV (around which the plane waves fade out), the Γ point alone, Gaussian smearing of 0.02 eV and a dipole correction. Each gas is one molecule in a box, at the same cutoff. Structures were converged on r²SCAN+rVV10's own forces, to 0.03 eV/Å unless a doubt says otherwise, by our optimiser, in which a learned potential only chooses the next point. Each energy is then a single point with a search for lower electronic states, magnetic ones included. The values in HSE06-D3(BJ), rev-vdW-DF2, RPBE and ωB97M-V are such single points on r²SCAN+rVV10's structures, and not those methods' own minima or saddles. RPBE has no dispersion term, so can put a state that dispersion binds, as it does a large adsorbed molecule, far too high.", "search": "Each changed surface was searched with the potential PET-MAD-S 1.6, learned from r²SCAN without spin, with D3(BJ) added, in 144 to 528 relaxations from random starts, short hot dynamics, ligands placed anew and hops of anions. Only forms in which every ligand is whole and bonded to the reacting atom, and no other metal atom has moved by over 1.6 Å, were counted. Those counts include a deeper search, from new starts and with more moves of anions, for the surface without its Sc atom and 3 F. The vacancy was also searched without the limit on moves. More starts were then made from these states' forms and their relatives' (with other ligands, or more or fewer, on this slab or a like one), and most were first relaxed and ranked with a second learned potential. Such a start led DFT to the given form of [the surface without its Sc atom and 3 F] and [the surface without its Sc atom and 3 F, with its other metal atoms free to change sites]. This record's counts and times leave out that ranking, and the starts that weren't kept. Molecules' shapes and spins were searched with the learned potential OrbMol-v2. DFT relaxed the lowest one or few of each, and its own lowest is given. A lower form may exist.", "crystal": "The bulk crystal is ScF₃ in the space group Pm-3m, relaxed in r²SCAN+rVV10, with a 5×5×5 mesh of k-points."}, "known_errors": ["This sort missed our check against the temperatures at which chlorosilanes and TiCl₄ begin to etch fluoride powders, which tests only an order. Over 17 cases, the energy of an atom's whole removal from one flat face in r²SCAN+rVV10 put 28 of 38 like pairs (74%) in the measured order, where the mark was 75% and chance gives 50%. Those cases rest on seven slabs, and no other ligand or sort of surface was tested.", "A search with twice the effort and another seed led DFT to a form of one of the changed surfaces over 0.1 eV lower in 11 of 46 repeated cases (by up to 1.33 eV). Those repeats were made without any deeper search. On halides, slabs with 1.5 to 2.1 times the atoms changed 12 cases' energies by 0.076 eV on average (2.1% of their mean size), and by at most 0.22. VASP, on the same structures and where it found the same total moments, changed 26 cases' energies by 0.035 eV on average (1.3% of their mean size), and by at most 0.18. A finer k-mesh changed 24 cases' energies by 0.007 eV on average (0.2% of their mean size), and by at most 0.08.", "With two or more ligands on the atom, one search alone can miss a far lower form. ", "Molecules and crystals passed our check of the changes between like cases, against measured or tabulated enthalpies, which include the vibrations that these energies lack. r²SCAN+rVV10's mean errors, with their shares of the enthalpies' mean size, were 0.17 eV (5%) for 19 sublimations of halides, 0.10 eV (9%) for 13 gaseous dimers and adducts, 0.31 eV (33%) for 9 gas reactions that each exchange two to four F for Cl (half of it from InF₃ alone) and 0.33 eV (35%) for 4 reactions that form gaseous acetylacetonates. In the first two groups its values mostly lie above the enthalpies. On r²SCAN+rVV10's structures the four shares were 4, 8, 50 and 52% in HSE06-D3(BJ); 11, 10, 39 and 46% in rev-vdW-DF2; 43, 42, 41 and 53% in RPBE; 4, 5, 35 and 24% in ωB97M-V.", "Energies are electronic ones, extrapolated to no smearing, with no zero-point, thermal or entropy terms and no spin–orbit coupling. They hold for this slab and coverage, and the slab's size wasn't varied for this case.", "These are differences between minima. No barrier was calculated, nor any decomposition of the ligands, and each gas is the one written molecule, though some would condense or form larger ones."], "doubts": ["Some of these results are doubtful; see the notes after them."], "values": [{"quantity": "energy to take up the last ligand from its acid", "definition": "[the starting surface] + CF₃COOH → [the surface with 1 CF₃COO on its Sc atom and 1 F fewer] + HF", "eV": {"r²SCAN+rVV10": -0.75, "HSE06-D3(BJ)": -0.74, "rev-vdW-DF2": -0.61, "RPBE": -0.18, "ωB97M-V": -0.82}, "agreement": "The 4 methods with dispersion agree on the sign, and span 0.21 eV, or 28% of r²SCAN+rVV10's value. RPBE, without dispersion, has the same sign as r²SCAN+rVV10."}, {"quantity": "energy for the atom to leave with its ligands", "definition": "[the surface with 1 CF₃COO on its Sc atom and 1 F fewer] → [the surface without its Sc atom and 3 F] + ScF₂(CF₃COO)", "eV": {"r²SCAN+rVV10": 5.43, "HSE06-D3(BJ)": 5.92, "rev-vdW-DF2": 5.09, "RPBE": 4.55, "ωB97M-V": 5.57}, "agreement": "The 4 methods with dispersion agree on the sign, and span 0.83 eV, or 15% of r²SCAN+rVV10's value. RPBE, without dispersion, has the same sign as r²SCAN+rVV10."}, {"quantity": "energy for the atom to leave as its plain halide", "definition": "[the starting surface] → [the surface without its Sc atom and 3 F] + ScF₃", "eV": {"r²SCAN+rVV10": 5.04, "HSE06-D3(BJ)": 5.53, "rev-vdW-DF2": 4.78, "RPBE": 4.57, "ωB97M-V": 5.09}, "agreement": "The 4 methods with dispersion agree on the sign, and span 0.75 eV, or 15% of r²SCAN+rVV10's value. RPBE, without dispersion, has the same sign as r²SCAN+rVV10."}, {"quantity": "energy of the whole removal from this site", "definition": "[the starting surface] + CF₃COOH → [the surface without its Sc atom and 3 F] + ScF₂(CF₃COO) + HF", "eV": {"r²SCAN+rVV10": 4.68, "HSE06-D3(BJ)": 5.17, "rev-vdW-DF2": 4.48, "RPBE": 4.38, "ωB97M-V": 4.75}, "agreement": "The 4 methods with dispersion agree on the sign, and span 0.69 eV, or 15% of r²SCAN+rVV10's value. RPBE, without dispersion, has the same sign as r²SCAN+rVV10."}, {"quantity": "energy of the vacancy's healing", "definition": "[the surface without its Sc atom and 3 F] → [the surface without its Sc atom and 3 F, with its other metal atoms free to change sites]", "eV": {"r²SCAN+rVV10": -0.47, "HSE06-D3(BJ)": -0.46, "rev-vdW-DF2": -0.44, "ωB97M-V": -0.5}}, {"quantity": "energy of the whole removal from the bulk crystal", "definition": "[one Sc atom's share of the bulk crystal] + CF₃COOH → ScF₂(CF₃COO) + HF", "eV": {"r²SCAN+rVV10": 3.4, "HSE06-D3(BJ)": 3.34, "rev-vdW-DF2": 2.97, "RPBE": 2.29, "ωB97M-V": 3.44}, "agreement": "The 4 methods with dispersion agree on the sign, and span 0.47 eV, or 14% of r²SCAN+rVV10's value. RPBE, without dispersion, has the same sign as r²SCAN+rVV10."}], "notes": ["The energies of leaving and removal are to the vacancy at the atom's own site. Adding the energy of healing gives them once its neighbours have moved. The healed form includes a wider rearrangement of the slab."], "states": {"about": "All of these are r²SCAN+rVV10's, unless a key names another method. An atom's number is its place in the cell, and a bonded neighbour is any atom within about 1.3 times the sum of the covalent radii. A slab's gap and edges are those of the whole thin slab at its k-points, surface states and underside included, so they aren't the material's own. Where a molecule has no bound empty level, its LUMO is a state of its box. The dipole is the whole cell's, and is positive where its positive end is on top. Numbers differ from state to state. Positions are those of the reacting atom, its ligands and their bonded neighbours, or of the atoms around a vacancy, with the vacuum along +z.", "each": [{"state": "the starting surface", "formula": "Sc₃₀F₉₀", "bonded_neighbours_Å": {"Sc23": "F70 1.92, F97 1.98, F98 1.99, F99 1.99, F92 1.99"}, "bonds_that_tie_it_to_the_surface_Å": {"Sc23": [1.92, 1.98, 1.99, 1.99, 1.99]}, "bader_charges_e": {"Sc23": 2.27}, "gap_eV": {"r²SCAN+rVV10": 5.96, "HSE06-D3(BJ)": 7.66}, "band_edges_from_the_vacuum_eV": {"r²SCAN+rVV10": {"highest_filled": -10.08, "lowest_empty": -4.12}, "HSE06-D3(BJ)": {"highest_filled": -11.18, "lowest_empty": -3.52}}, "dipole_e_Å": 0.01, "positions_Å": "Sc23 8.91 1.27 15.91; F70 8.82 1.41 13.99; F92 10.78 0.63 16.08; F97 9.55 3.12 16.28; F98 7.06 1.87 16.30; F99 8.31 -0.61 16.11"}, {"state": "the surface with 1 CF₃COO on its Sc atom and 1 F fewer", "formula": "Sc₃₀C₂O₂F₉₂", "other_starts_relaxed_by_dft_lie_higher_by_eV": [0.06, 0.17], "bonded_neighbours_Å": {"Sc23": "F70 2.00, F97 2.01, F99 2.01, F98 2.02, F92 2.07, O126 2.11"}, "bonds_that_tie_it_to_the_surface_Å": {"Sc23": [2.0, 2.01, 2.01, 2.02, 2.07]}, "ligands'_bonds_to_metal_atoms_Å": ["CF₃COO: O120–Sc30 2.06, O126–Sc23 2.11"], "rise_from_its_starting_place_Å": 0.06, "bader_charges_e": {"Sc23": 2.28, "O120": -1.26, "O126": -1.25, "sum over the ligands": -0.73}, "gap_eV": {"r²SCAN+rVV10": 5.22, "HSE06-D3(BJ)": 6.74}, "band_edges_from_the_vacuum_eV": {"r²SCAN+rVV10": {"highest_filled": -9.21, "lowest_empty": -3.99}, "HSE06-D3(BJ)": {"highest_filled": -10.19, "lowest_empty": -3.45}}, "dipole_e_Å": 0.16, "positions_Å": "Sc23 8.97 1.23 15.96; Sc30 12.66 0.01 16.17; F70 8.74 1.46 13.99; F92 10.88 0.61 15.48; F97 9.61 3.12 16.16; F98 7.08 1.86 16.28; F99 8.30 -0.67 15.85; O120 11.80 0.22 18.03; C121 10.64 0.38 18.50; C122 10.50 -0.02 19.99; F123 9.30 0.26 20.47; F124 10.71 -1.34 20.10; F125 11.42 0.61 20.73; O126 9.63 0.80 17.92"}, {"state": "CF₃COOH", "formula": "C₂HO₂F₃", "bonded_neighbours_Å": {"H1": "O2 0.97"}, "bader_charges_e": {"H1": 0.61, "O8": -1.18}}, {"state": "HF", "formula": "HF", "bonded_neighbours_Å": {"H1": "F2 0.92"}, "bader_charges_e": {"H1": 0.72, "F2": -0.72}}, {"state": "the surface without its Sc atom and 3 F", "formula": "Sc₂₉F₈₇", "other_starts_relaxed_by_dft_lie_higher_by_eV": [0.4, 0.5, 0.62, 0.79], "bonded_neighbours_Å": {"Sc13": "F39 1.91, F69 2.00, F68 2.00, F70 2.00, F61 2.01", "Sc25": "F100 1.99, F109 2.03, F77 2.04, F90 2.04, F99 2.08, F101 2.21", "Sc23": "F97 2.00, F108 2.01, F95 2.02, F71 2.03, F92 2.11, F96 2.16", "Sc24": "F74 1.98, F98 2.00, F94 2.00, F108 2.13, F97 2.13, F99 2.14", "Sc28": "F86 2.00, F105 2.01, F106 2.03, F89 2.04, F109 2.11, F100 2.14", "F95": "Sc23 2.02, Sc22 2.11", "F90": "Sc25 2.04, Sc29 2.09"}, "gap_eV": {"r²SCAN+rVV10": 5.6, "HSE06-D3(BJ)": 7.32}, "dipole_e_Å": 0.18, "positions_Å": "Sc13 8.92 1.25 11.89; Sc23 7.74 -3.77 15.88; Sc24 6.18 -6.68 15.83; Sc25 3.96 2.60 15.89; Sc28 1.01 4.07 15.81; F90 2.55 1.25 15.30; F95 9.05 -5.18 15.27"}, {"state": "ScF₂(CF₃COO)", "formula": "ScC₂O₂F₅", "bonded_neighbours_Å": {"Sc1": "F2 1.83, F3 1.83, O4 2.13, O10 2.14, C5 2.43"}, "bader_charges_e": {"Sc1": 2.13, "F2": -0.7, "F3": -0.7, "O4": -1.22, "O10": -1.22}, "homo_lumo_gap_eV": {"r²SCAN+rVV10": 6.26, "HSE06-D3(BJ)": 7.69}, "positions_Å": "Sc1 8.21 7.71 7.95; F2 7.31 7.68 6.36; F3 9.20 6.23 8.37; O4 7.25 8.70 9.57; C5 8.10 9.63 9.44; C6 8.02 10.83 10.41; F7 8.30 10.40 11.65; F8 8.88 11.78 10.08; F9 6.79 11.33 10.40; O10 9.00 9.59 8.56"}, {"state": "ScF₃", "formula": "ScF₃", "bonded_neighbours_Å": {"Sc1": "F3 1.84, F4 1.84, F2 1.84"}, "bader_charges_e": {"Sc1": 2.16, "F4": -0.72}}, {"state": "the surface without its Sc atom and 3 F, with its other metal atoms free to change sites", "formula": "Sc₂₉F₈₇", "other_starts_relaxed_by_dft_lie_higher_by_eV": [0.77, 0.79, 0.99, 1.0, 1.0, 1.1, 1.26], "bonded_neighbours_Å": {"Sc29": "F69 1.92, F96 1.96, F97 2.02, F91 2.02, F95 2.12", "F95": "Sc22 2.11, Sc29 2.12", "F69": "Sc29 1.92, Sc13 2.10", "F97": "Sc29 2.02, Sc23 2.17", "F96": "Sc29 1.96, Sc25 2.12", "F91": "Sc29 2.02, Sc26 2.12", "Sc26": "F81 1.95, F103 2.03, F104 2.04, F98 2.08, F109 2.09, F91 2.12", "Sc21": "F63 1.96, F105 2.04, F93 2.07, F107 2.10, F108 2.10, F92 2.10"}, "gap_eV": {"r²SCAN+rVV10": 5.53, "HSE06-D3(BJ)": 7.13}, "dipole_e_Å": 1.14}]}, "notes_on_the_results": {"doubts": ["In the surface without its Sc atom and 3 F, 3 atoms that lay over 6 Å from the site have moved by over 0.9 Å, so its energy includes a wider rearrangement, and may depend on the cell.", "Against the bulk crystal the vacancy costs 1.28 eV in r²SCAN+rVV10 but 1.83 in HSE06-D3(BJ), so its form may be peculiar to the former."]}, "run_times": ["r²SCAN+rVV10 relaxation in our DFT code, with the learned potential PET-MAD choosing the steps, 18 runs (116 to 126 atoms): 44 to 208 s each on 16 vCPUs (AMD EPYC, AMD EPYC 9755, Intel Xeon).", "r²SCAN+rVV10 single point in our DFT code, with a search for lower electronic states, 18 runs (116 to 126 atoms): 87 to 327 s each on 16 vCPUs (AMD EPYC, AMD EPYC 9755, Intel Xeon).", "search for low forms with the learned potential PET-MAD and D3(BJ), 3 runs (116 to 126 atoms): 1,313 to 2,608 s each on 16 vCPUs (AMD EPYC, Intel Xeon).", "search for low forms with the learned potential PET-MAD and D3(BJ), 3 runs (116 to 120 atoms): 1,536 to 3,007 s each on 32 vCPUs (AMD EPYC).", "rev-vdW-DF2 single point in our DFT code, with a search for lower electronic states, 4 runs (116 to 126 atoms): 55 to 125 s each on 16 vCPUs (AMD EPYC, AMD EPYC 9755, Intel Xeon).", "RPBE single point in our DFT code, with a search for lower electronic states, 4 runs (116 to 126 atoms): 38 to 95 s each on 16 vCPUs (AMD EPYC, AMD EPYC 9755).", "HSE06-D3(BJ) single point in our DFT code, with a search for lower electronic states, 3 runs (116 to 120 atoms): 18 to 24 s each on one H100.", "ωB97M-V single point in our DFT code, with a search for lower electronic states (120 atoms): 54 s on one H200.", "HSE06-D3(BJ) single point in our DFT code, with a search for lower electronic states (126 atoms): 1,432 s on 16 vCPUs (Intel Xeon).", "ωB97M-V single point in our DFT code, with a search for lower electronic states (126 atoms): 4,815 s on 16 vCPUs (Intel Xeon).", "search for a molecule's low forms with the learned potential OrbMol-v2, 4 runs (2 to 10 atoms): 13 to 23 s each on 8 vCPUs (AMD EPYC).", "r²SCAN+rVV10 relaxation of a molecule in our DFT code, with the learned potential OrbMol-v2 choosing the steps, 4 runs (2 to 10 atoms): 12 to 39 s each on 16 vCPUs (AMD EPYC).", "r²SCAN+rVV10 single point of a molecule in our DFT code, with a search for lower electronic states, 3 runs (2 to 8 atoms): 32 to 38 s each on 8 vCPUs (AMD EPYC).", "rev-vdW-DF2 single point of a molecule in our DFT code, with a search for lower electronic states, 3 runs (2 to 8 atoms): 18 to 27 s each on 8 vCPUs (AMD EPYC).", "RPBE single point of a molecule in our DFT code, with a search for lower electronic states, 3 runs (2 to 8 atoms): 9 to 14 s each on 8 vCPUs (AMD EPYC).", "HSE06-D3(BJ) single point of a molecule in our DFT code, with a search for lower electronic states (8 atoms): 15 s on one H200.", "ωB97M-V single point of a molecule in our DFT code, with a search for lower electronic states (8 atoms): 19 s on one H200.", "HSE06-D3(BJ) single point of a molecule in our DFT code, with a search for lower electronic states, 2 runs (2 to 4 atoms): 19 to 24 s each on 8 vCPUs (AMD EPYC).", "ωB97M-V single point of a molecule in our DFT code, with a search for lower electronic states, 2 runs (2 to 4 atoms): 60 to 66 s each on 8 vCPUs (AMD EPYC).", "ωB97M-V single point in our DFT code, with a search for lower electronic states, 2 runs (116 atoms): 52 to 58 s each on one H100.", "r²SCAN+rVV10 single point of a molecule in our DFT code, with a search for lower electronic states (10 atoms): 35 s on 16 vCPUs (AMD EPYC).", "rev-vdW-DF2 single point of a molecule in our DFT code, with a search for lower electronic states (10 atoms): 37 s on 16 vCPUs (Intel Xeon).", "RPBE single point of a molecule in our DFT code, with a search for lower electronic states (10 atoms): 15 s on 16 vCPUs (AMD EPYC).", "HSE06-D3(BJ) single point of a molecule in our DFT code, with a search for lower electronic states (10 atoms): 53 s on 16 vCPUs (Intel Xeon).", "ωB97M-V single point of a molecule in our DFT code, with a search for lower electronic states (10 atoms): 201 s on 16 vCPUs (Intel Xeon).", "r²SCAN+rVV10 single point of the bulk crystal in our DFT code, with a search for lower electronic states (4 atoms): 5 s on 16 vCPUs (AMD EPYC).", "rev-vdW-DF2 single point of the bulk crystal in our DFT code, with a search for lower electronic states (4 atoms): 4 s on 16 vCPUs (AMD EPYC).", "RPBE single point of the bulk crystal in our DFT code, with a search for lower electronic states (4 atoms): 5 s on 16 vCPUs (AMD EPYC).", "HSE06-D3(BJ) single point of the bulk crystal in our DFT code, with a search for lower electronic states (4 atoms): 13 s on one H200.", "ωB97M-V single point of the bulk crystal in our DFT code, with a search for lower electronic states (4 atoms): 16 s on one H200."]}